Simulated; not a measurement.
{"formula": "Ga1.75Al0.25Se3", "space_group": "Cc", "property": "random alloy", "of": {"alloy": "(Ga1-xAlx)2Se3", "x": 0.125}, "method": {"name": "r²SCAN on a special quasirandom cell of 100 atoms, at 0 K and without the entropy of mixing; the gap is HSE06's without spin–orbit coupling, self-consistent on one k-point, plus what a dense mesh adds in the end members, and with degenerate band edges averaged", "program": "The DFT code, and icet 4.0 for the arrangement", "known_error": "In our tests on 150 semiconductors to which it gave 1 to 4 eV, HSE06 missed the measured gap by 0.3 eV on average, and was up to about 1 eV too narrow in ionic ones; in 15 alloys, mostly of tetrahedral semiconductors, its bowing was 0.2 eV off on average."}, "notes": ["A point with no name holds a band edge of an end member, and in the alloy may lie on a valley's slope.", "The gap with spin–orbit coupling is HSE06's, less the 0.04 eV that the coupling takes from the end members' gaps in r²SCAN, in proportion.", "The distances are means over each shared site's 4 nearest atoms.", "Al is spread evenly over 2 kinds of site, though real atoms may prefer one.", "The formation energy is relative to α-Ga, fcc Al and trigonal Se.", "Coordinates of k are in the reciprocal axes of the conventional cell."], "values": {"band_gap_eV": 2.19, "band_gap_with_spin_orbit_eV": 2.15, "gap_type": "direct", "valence_top_at": "Γ", "conduction_bottom_at": "Γ", "gaps_to_the_conduction_edge_at_other_points_eV": {"near k = (0.36, 1, −0.37)": 2.48, "zone-boundary point k = (0.5, 0.5, −0.5)": 2.6}, "bowing_at_this_x_eV": 0.4, "end_members_gaps_in_this_structure_eV": {"Ga2Se3": 2.11, "Al2Se3": 3.04}, "mixing_energy_meV_per_atom": 0.6, "interaction_parameter_eV_per_shared_site": 0.015, "formation_energy_eV_per_atom": -0.741, "density_g_per_cm3": 4.82, "volume_Å3_per_atom": 25.2, "volume_above_vegards_law_percent": -0.2, "mean_nearest_neighbour_distances_Å": {"Ga–Se": 2.43, "Al–Se": 2.41}}, "structure": {"cell": {"a": 6.723, "b": 11.822, "c": 6.69, "beta": 108.6}, "sites": [[{"Ga": 0.875, "Al": 0.125}, "4a", 0, 0.0849, 0], [{"Ga": 0.875, "Al": 0.125}, "4a", 0.0319, 0.2517, 0.5034], ["Se", "4a", 0.1343, 0.4148, 0.3633], ["Se", "4a", 0.1449, 0.2562, 0.8898], ["Se", "4a", 0.1613, 0.0784, 0.3848]], "relaxed_in": "r²SCAN", "starting_structure": "one between the relaxed Ga2Se3 and Al2Se3, both begun in the structure of Ga2Se3, which is a measured one from the Crystallography Open Database"}, "ground_state": {"method": "r²SCAN", "program": "dft", "energy_above_hull_meV_per_atom": 1}, "notes_on_the_results": {"notes": ["The bowing is of the gap at Γ, which is 2.11 eV in Ga2Se3 and 3.11 in Al2Se3.", "The structure is the supercell's average, in Ga2Se3's symmetry, and the atoms lie up to 0.04 Å from its sites. A learned potential took the relaxation's first steps, and DFT finished it."]}, "run_times": {"this_property": ["r²SCAN single point, 2 runs (10 atoms): 22 s (36 k-points, spin-polarised) and 80 s (180 k-points) on 4 vCPUs.", "r²SCAN relaxation (10 atoms, 36 k-points, 5 steps): 20 s on 4 vCPUs (Intel Xeon 6975P-C).", "r²SCAN single point with band energies, 2 runs (10 atoms, 36 k-points): 6 s (bands at 5 k-points) and 14 s (bands at 68 k-points) on 4 vCPUs (AMD EPYC).", "The learned potential PET-MAD, first guess at the structure, which DFT may not use (10 atoms): 12 s on 4 vCPUs (AMD EPYC).", "r²SCAN single point, 4 runs (10 atoms): from 18 s (36 k-points, spin-polarised) to 24 s (80 k-points) on 4 vCPUs (AMD EPYC), summing to 84 s.", "r²SCAN relaxation (10 atoms, 36 k-points, 5 steps): 17 s on 4 vCPUs (AMD EPYC).", "r²SCAN relaxation (100 atoms, 2×2×2 k-mesh, 5 steps): 2.6 min on 16 vCPUs (AMD EPYC).", "r²SCAN single point with band energies, 4 runs (10 atoms): from 9 s (10 k-points, bands at 4 k-points) to 21 s (36 k-points, bands at 68 k-points) on 4 vCPUs (AMD EPYC), summing to 54 s.", "r²SCAN single point with band energies (100 atoms, 1 k-point, bands at 6 k-points): 70 s on 16 vCPUs (AMD EPYC).", "The learned potential PET-MAD, relaxations of the shaken end members, with the choice of their supercell (100 atoms): 51 s on 4 vCPUs (AMD EPYC).", "HSE06 single point with band energies, 4 runs (10 atoms, bands at 4 k-points): from 20 s to 28 s (both of those: 10 k-points) on 16 vCPUs (AMD EPYC), summing to 1.7 min.", "icet and the learned potential PET-MAD, search for a special quasirandom structure, and its relaxation to start DFT from (100 atoms): 35 s on 4 vCPUs (AMD EPYC).", "r²SCAN+SOC single point with band energies, 2 runs (10 atoms, 10 k-points, bands at 4 k-points): 23 to 31 s each on 4 vCPUs (AMD EPYC).", "HSE06 single point with unfolded bands (100 atoms, 1 k-point, bands at 4 k-points): 61 min on 32 vCPUs (AMD EPYC).", "Together these used 34 vCPU-hours.", "Its runs, timed or not, include those on its pure end members."]}}